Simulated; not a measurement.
{"formula": "Sc5IrAg4", "space_group": "P4/mmm", "property": "electric field gradients and quadrupole couplings", "method": {"name": "r²SCAN", "program": "dft", "known_error": "These runs use's own PAW data, which differ from the ground state's."}, "notes": ["The gradients are for atoms at rest. Vzz is the tensor's principal value of largest size. A coupling is the size of eQVzz/h, for the isotope's tabulated quadrupole moment Q (Stone, IAEA, INDC(NDS)-0833, 2021). A site's number counts its element's sites in the structure's order.", "Spin–orbit coupling is left out, which can move the gradients at and beside Ir. In our tests it moved some heavy elements' by next to nothing, and Bi's in Bi₂Se₃ by over half."], "caution": "Some of these results are doubtful; see the notes after them.", "values": {"sites": {"Sc1": {"Vzz_1e21_V_per_m2": 0.11, "asymmetry": 0.0, "isotope": "45Sc", "quadrupole_coupling_size_MHz": 0.603, "highest_NQR_line_MHz": 0.129}, "Sc2": {"Vzz_1e21_V_per_m2": -0.58, "asymmetry": 0.0, "isotope": "45Sc", "quadrupole_coupling_size_MHz": 3.06, "highest_NQR_line_MHz": 0.656}, "Sc3": {"Vzz_1e21_V_per_m2": 0.51, "asymmetry": 0.0, "isotope": "45Sc", "quadrupole_coupling_size_MHz": 2.71, "highest_NQR_line_MHz": 0.58}, "Ir": {"Vzz_1e21_V_per_m2": -4.63, "asymmetry": 0.0, "Vzz_axis": "along c", "isotope": "191Ir", "quadrupole_coupling_size_MHz": 91.4, "highest_NQR_line_MHz": 45.7}, "Ag1": {"Vzz_1e21_V_per_m2": -0.41, "asymmetry": 0.0}, "Ag2": {"Vzz_1e21_V_per_m2": null}}}, "structure": {"cell": {"a": 3.329, "c": 17.315}, "sites": [["Sc", "1a", 0, 0, 0], ["Sc", "2g", 0, 0, 0.2048], ["Sc", "2g", 0, 0, 0.4109], ["Ir", "1d", 0.5, 0.5, 0.5], ["Ag", "2h", 0.5, 0.5, 0.1013], ["Ag", "2h", 0.5, 0.5, 0.3067]], "relaxed_in": "r²SCAN", "starting_structure": "a calculated one from the Alexandria database"}, "ground_state": {"method": "r²SCAN", "program": "dft", "energy_above_hull_meV_per_atom": 26, "magnetic_order": "none"}, "notes_on_the_results": {"notes": ["In 10²¹ V/m², Vzz comes out as −0.32 (asymmetry 0.00) at Ag2. That isn't given as a value, since it changes much with the k-points.", "At Ir, a coarser mesh of k-points changes the gradient by 14%.", "By Löwdin's projections in the DFT code, Ir's d orbitals hold 8.16 electrons, and dxy + dx²−y² − (dxz + dyz)/2 − dz² is −0.03, with z along the axis of Vzz. These counts move charge from anions to cations, so they compare only between sites with like neighbours, and to about 0.03 electron. A positive imbalance makes Vzz more positive, but uneven p orbitals, which aren't counted, often outweigh it.", "The gradient at Ir is less sure than the known error says.", "At Sc1, Sc2, Sc3 and Ag1, a coarser mesh of k-points may change the gradient by up to a quarter, or by 0.04 × 10²¹ V/m² where it is small."]}, "run_times": {"this_property": ["r²SCAN single point with electric field gradients (10 atoms, 2,028 k-points): 2.1 min on 4 vCPUs (Intel Xeon).", "r²SCAN single point with electric field gradients on a coarser k-mesh as a check (10 atoms, 968 k-points): 82 s on 4 vCPUs (Intel Xeon).", "r²SCAN single point (10 atoms, 484 k-points): 30 s on 4 vCPUs (Intel Xeon).", "Together these used 16 vCPU-minutes."]}}